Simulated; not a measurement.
{"formula": "InSn3I8", "space_group": "R-3m", "property": "orbital make-up of the electronic states", "method": {"name": "r²SCAN+rVV10, with Löwdin's projections of the states", "program": "our DFT code", "known_error": "In our tests on 61 crystals, our DFT code and VASP agreed within 0.05 eV on a centre and 1 point on a share nine times in ten, but another choice of orbitals often changes a share by 10 to 60% of itself, and typically moves a centre by 0.1 eV, or by 0.3 for an early metal's d and 0.7 for a metal's p."}, "notes": ["Our DFT code projects the states on free atoms' orbitals, made orthogonal by Löwdin's method, and our own script averages over energy, so counts and shares are approximate.", "A shell's centre is the mean energy of the middle 80% of its filled states, over all its element's atoms, and its marks are the means around their 10% and 90% points. Its count includes its share of the bonds, so a formally empty shell has one too.", "Energies are from the Fermi level, and states are counted down to −17 eV. A shell may have gaps between its marks, so its centre is a mean and needn't be a level. Weight in a distant band can pull a mark far out, and the centre too.", "Densities of states are of both spins, and are converged to about 5%, except beside narrow peaks and in dips. Those at the Fermi level are averaged over about 0.1 eV, so beside a steep edge they take in its tail.", "The rest of the states lies in shells that aren't named, such as most elements' outer s, or in no orbital, as between the atoms.", "These states are calculated without spin–orbit coupling, which would split I 5p, In 5p and Sn 5p.", "The remaining notes are on the crystal's structure and ground state.", "Without a U, r²SCAN+rVV10 can turn an insulating oxide or halide with moments into a metal.", "r²SCAN+rVV10 can give a metal moments that are too large, or that the real one lacks, and can choose the wrong order."], "values": {"filled_shells": {"In 5s": {"electrons_per_atom": 1.5, "centre_eV": -4.37, "lower_mark_eV": -7.5, "upper_mark_eV": -0.1}, "In 5p": {"electrons_per_atom": 1.4, "centre_eV": null, "lower_mark_eV": null, "upper_mark_eV": -2.7}, "Sn 5s": {"electrons_per_atom": 2.0, "centre_eV": -6.19, "lower_mark_eV": -8.4, "upper_mark_eV": -1.1}, "Sn 5p": {"electrons_per_atom": 1.7, "centre_eV": null, "lower_mark_eV": null, "upper_mark_eV": -2.8}, "I 5p": {"electrons_per_atom": 5.2, "centre_eV": -2.95, "lower_mark_eV": -4.8, "upper_mark_eV": -1.5}}, "states_at_the_fermi_level_per_eV_per_atom": 0.11, "mean_states_per_eV_per_atom_in_ranges_from_the_fermi_level": {"−1.5 to 0 eV": 0.34, "−0.3 to 0 eV": 0.22, "0 to 0.3 eV": 0.24, "0 to 1.5 eV": 0.055}, "shares_at_the_fermi_level_percent": {"I 5p": 53, "In 5s": 41, "Sn 5p": 2, "Sn 5s": 1, "the rest": 3}, "states_at_the_fermi_level_per_eV_per_atom_of_its_element": {"In 5s": 0.54, "In 5p": 0.002, "Sn 5s": 0.003, "Sn 5p": 0.008, "I 5p": 0.087}}, "structure": {"cell": {"a": 8.89, "c": 21.111}, "sites": [["In", "3a", 0, 0, 0], ["Sn", "9e", 0.5, 0, 0], ["I", "6c", 0, 0, 0.2449], ["I", "18h", 0.1644, 0.8356, 0.088]], "relaxed_in": "r²SCAN+rVV10", "starting_structure": "a calculated one from the Alexandria database"}, "ground_state": {"method": "r²SCAN+rVV10", "program": "our DFT code", "energy_above_hull_meV_per_atom": 34, "magnetic_order": "antiferromagnetic"}, "notes_on_the_results": {"notes": ["Part of In 5p lies far down, among the s bands, which pull its lower mark down to −13.3 eV, and can pull its centre too, which comes out at −5.66 eV, so neither is given as a value.", "Part of Sn 5p lies far down, among the s bands, which pull its lower mark down to −12.0 eV, and can pull its centre too, which comes out at −4.47 eV, so neither is given as a value.", "Within 1.5 eV of the Fermi level the density of states, per eV and atom and averaged over about 0.1 eV, is highest (0.86) at −1.00 eV. It stays above half of that from −1.43 to −0.88 eV. Unaveraged, it is under 0.002, as in a gap or a very light band, from about +0.32 to +1.52 eV.", "The remaining notes are on the crystal's structure and ground state.", "The crystal's relaxation began in space group C2/m with 12 atoms in the primitive cell, and ended within 0.03 Å of the higher symmetry of space group R-3m.", "The ground state's Fermi level lies about 0.3 eV below a gap of about 1.2 eV, with 2 holes between them for every 24 atoms."]}, "run_times": {"this_property": ["Our DFT code, r²SCAN+rVV10 single point with density of states (24 atoms, 75 k-points, 405-point k-mesh for the density of states, spin-polarised): 11 min on 16 vCPUs (Intel Xeon)."]}}